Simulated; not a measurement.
{"formula": "Rh3SbTe", "space_group": "Pmc2_1", "property": "orbital make-up of the electronic states", "method": {"name": "r²SCAN, with Löwdin's projections of the states", "program": "our DFT code", "known_error": "In our tests on 61 crystals, our DFT code and VASP agreed within 0.05 eV on a centre and 1 point on a share nine times in ten, but another choice of orbitals often changes a share by 10 to 60% of itself, and typically moves a centre by 0.1 eV, or by 0.3 for an early metal's d and 0.7 for a metal's p."}, "notes": ["Our DFT code projects the states on free atoms' orbitals, made orthogonal by Löwdin's method, and our own script averages over energy, so counts and shares are approximate.", "A shell's centre is the mean energy of the middle 80% of its filled states, over all its element's atoms, and its marks are the means around their 10% and 90% points. Its count includes its share of the bonds, so a formally empty shell has one too.", "Energies are from the Fermi level, and states are counted down to −12 eV, or −17 for Sb 5s, Sb 5p, Te 5s and Te 5p. A shell may have gaps between its marks, so its centre is a mean and needn't be a level. Weight in a distant band can pull a mark far out, and the centre too.", "Densities of states are of both spins, and are converged to about 5%, except beside narrow peaks and in dips. Those at the Fermi level are averaged over about 0.1 eV, so beside a steep edge they take in its tail.", "The rest of the states lies in shells that aren't named, such as most elements' outer s, or in no orbital, as between the atoms. Most metals' empty p shells aren't projected on, so their neighbours' counts and shares take in part of that weight.", "These states are calculated without spin–orbit coupling, which would split Sb 5p and Te 5p."], "values": {"filled_shells": {"Rh 4d": {"electrons_per_atom": 8.4, "centre_eV": -2.64, "lower_mark_eV": -5.1, "upper_mark_eV": -1.0}, "Sb 5s": {"electrons_per_atom": 1.5, "centre_eV": -10.55, "lower_mark_eV": -11.2, "upper_mark_eV": -5.7}, "Sb 5p": {"electrons_per_atom": 3.1, "centre_eV": -4.49, "lower_mark_eV": -6.1, "upper_mark_eV": -1.6}, "Te 5s": {"electrons_per_atom": 1.7, "centre_eV": -12.61, "lower_mark_eV": -13.1, "upper_mark_eV": -8.0}, "Te 5p": {"electrons_per_atom": 3.9, "centre_eV": -4.58, "lower_mark_eV": -6.1, "upper_mark_eV": -1.4}}, "states_at_the_fermi_level_per_eV_per_atom": 0.51, "mean_states_per_eV_per_atom_in_ranges_from_the_fermi_level": {"−1.5 to 0 eV": 0.9, "−0.3 to 0 eV": 0.49, "0 to 0.3 eV": 0.54, "0 to 1.5 eV": 0.51}, "shares_at_the_fermi_level_percent": {"Rh 4d": 68, "Te 5p": 12, "Sb 5p": 10, "Te 5s": 2, "Sb 5s": 2, "the rest": 6}, "states_at_the_fermi_level_per_eV_per_atom_of_its_element": {"Rh 4d": 0.57, "Sb 5s": 0.053, "Sb 5p": 0.25, "Te 5s": 0.054, "Te 5p": 0.3}}, "structure": {"cell": {"a": 4.114, "b": 7.551, "c": 6.259}, "sites": [["Rh", "2a", 0, 0.0687, 0], ["Rh", "2a", 0, 0.3029, 0.4004], ["Rh", "2b", 0.5, 0.1794, 0.6861], ["Sb", "2b", 0.5, 0.1519, 0.2551], ["Te", "2a", 0, 0.3687, 0.7967]], "relaxed_in": "r²SCAN", "starting_structure": "a calculated one from the Alexandria database"}, "ground_state": {"method": "r²SCAN", "program": "our DFT code", "energy_above_hull_meV_per_atom": 33, "magnetic_order": "none"}, "notes_on_the_results": {"notes": ["Within 1.5 eV of the Fermi level the density of states, per eV and atom and averaged over about 0.1 eV, is highest (1.68) at −1.35 eV. Within 1.5 eV of the Fermi level it is lowest (0.32) at +0.60 eV."]}, "run_times": {"this_property": ["Our DFT code, r²SCAN single point with density of states (10 atoms, 270 k-points, 1,584-point k-mesh for the density of states): 53 s on 16 vCPUs (AMD EPYC)."]}}